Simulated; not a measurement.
{"formula": "Sr5Sn2Sb", "space_group": "I4/mcm", "property": "relaxed structure and formation energy", "method": {"name": "r²SCAN", "program": "dft", "known_error": "On alloys and other crystals with few anions or none in our tests, it missed measured formation enthalpies by 0.05 eV per atom and volumes by 1.5% on average. Its competing phases and elements may have used any of our builds. Put on one zero, their energies agreed within 0.13 meV per atom in nine of ten, but about one magnetic run in fifty ended in another state."}, "notes": ["A learned potential took the relaxation's first steps, and DFT finished it. No distortion of lower symmetry was looked for, except any that an order of spins or orbitals brings, so the crystal may be unstable against one.", "The values with spin–orbit coupling rest on a further run, with no atom moved and the spins started along c. All the others leave it out.", "A label such as Sr1 counts that element's sites, in the structure's order.", "The formation energy is relative to fcc Sr (ferromagnetic in r²SCAN, unlike the real metal; the moments lower that metal by about 8 meV per Sr atom), grey Sn and rhombohedral Sb.", "Our list of phases has no other structure of this formula, so none was compared.", "Its gap is called direct or indirect in the zone of the magnetic cell, which is twice as large as the crystal's primitive cell and folds its bands.", "r²SCAN can choose the wrong magnetic order, or give one to a crystal that really has none."], "caution": "Some of these results are doubtful; see the notes after them.", "structure": {"cell": {"a": 8.632, "c": 15.901}, "sites": [["Sr", "4c", 0, 0, 0], ["Sr", "16l", 0.1699, 0.6699, 0.1448], ["Sn", "8h", 0.3779, 0.8779, 0], ["Sb", "4a", 0, 0, 0.25]], "relaxed_in": "r²SCAN", "before_relaxation": {"source": "a calculated one from the Alexandria database", "space_group": "I4/mcm", "cell": {"a": 8.642, "c": 15.969}, "sites": [["Sr", "4c", 0, 0, 0], ["Sr", "16l", 0.17, 0.67, 0.1452], ["Sn", "8h", 0.3771, 0.8771, 0], ["Sb", "4a", 0, 0, 0.25]]}}, "values": {"formation_energy_eV_per_atom": -0.91, "energy_above_hull_meV_per_atom": 6, "cohesive_energy_eV_per_atom": 3.17, "band_gap_eV": 0.39, "gap_is_direct": true, "least_direct_gap_eV": 0.39, "density_g_per_cm3": 4.47, "volume_Å3_per_atom": 37.02, "magnetic_order": "antiferromagnetic", "kind_of_order_is_decided_in_this_method": true, "net_moment_μB_per_formula_unit": 0.0, "formation_energy_with_spin_orbit_eV_per_atom": -0.911, "band_gap_with_spin_orbit_eV": 0.39, "dimensions_of_bonding": 3, "is_polar": false, "nearest_neighbours_Å": {"Sn–Sn": 2.98, "Sr–Sn": 3.43, "Sr–Sb": 3.61}, "neighbours": {"Sr1": "4 Sn at 3.43 Å, 8 Sr at 3.95 Å and 2 Sb at 3.98 Å", "Sr2": "3 Sn (1 at 3.43 and 2 at 3.44 Å), 2 Sb at 3.61 Å and 11 Sr at 3.87 to 4.61 Å", "Sn": "1 Sn at 2.98 Å and 8 Sr (4 at 3.43 and 4 at 3.44 Å)", "Sb": "10 Sr (8 at 3.61 and 2 at 3.98 Å)"}, "lowest_mixture_of_other_formulas": [{"formula": "Sr2Sn", "space_group": "Pnma", "share_of_atoms": 0.562, "formation_energy_eV_per_atom": -0.753, "structure_is_from": "the Materials Project"}, {"formula": "Sr3Sb2", "space_group": "Pnma", "share_of_atoms": 0.312, "formation_energy_eV_per_atom": -1.26, "structure_is_by_analogy": true}, {"formula": "SrSn", "space_group": "Cmcm", "share_of_atoms": 0.125, "formation_energy_eV_per_atom": -0.795, "structure_is_from": "the Materials Project"}], "energy_above_that_mixture_meV_per_atom": 6}, "notes_on_the_results": {"notes": ["The hull is built from a list of measured and predicted phases of these elements, in the same method. Most of those were relaxed by a learned potential and then loosely by DFT, which in a few left the potential's cell as it was. Unlike the crystal, the competing phases and elements weren't searched for opposed orders of spins that no one atom holds, which could lower some of them.", "The relaxed crystal is itself among the listed phases, one from Alexandria.", "Each spin is spread over several atoms or lies between them. The spin density's absolute value adds up to 0.91 μB per formula unit, and the moments within atomic spheres, without their signs, to 0.21. The state that counts as parallel spins has a net moment of 0.98 μB per formula unit.", "Spin–orbit coupling changes the gap by at most a third, and on average narrows the direct gaps by under a third of the least one, so the bands are taken not to be inverted by it. Its band edges weren't searched for again with spin–orbit coupling, so its gap with that may be too wide."]}, "run_times": {"relaxation_and_ground_state": ["The learned potential PET-MAD, first guess at the structure, which DFT may not use (16 atoms): 11 s on 4 vCPUs (AMD EPYC).", "r²SCAN single point, 2 runs (16 atoms): 14 s (16 k-points, spin-polarised) and 17 s (75 k-points, light settings) on 4 vCPUs (AMD EPYC).", "r²SCAN single point, 7 runs (16 atoms, 75 k-points, spin-polarised, light settings): 9 to 27 s each on 16 vCPUs (AMD EPYC), summing to 2.0 min.", "r²SCAN relaxation, 4 runs (16 atoms): from 14 s (75 k-points, 6 steps) to 23 s (75 k-points, spin-polarised, 7 steps) on 16 vCPUs (AMD EPYC), summing to 76 s.", "r²SCAN single point, 15 runs (spin-polarised): from 34 s (16 atoms, 32 k-points, light settings) to 16 min (32 atoms, 32 k-points, light settings) on 4 vCPUs (Intel Xeon), summing to 43 min.", "r²SCAN single point, 2 runs (32 atoms, 108 k-points, spin-polarised): 3.0 to 14 min each on 16 vCPUs (Intel Xeon).", "r²SCAN relaxation (32 atoms, 72 k-points, spin-polarised, 4 steps): 34 s on 16 vCPUs (AMD EPYC).", "r²SCAN single point with band energies (32 atoms, 72 k-points, bands at 30 k-points, spin-polarised): 87 s on 16 vCPUs (Intel Xeon).", "r²SCAN single point with band energies, 2 runs (32 atoms, spin-polarised): 1.9 min (18 k-points, bands at 11 k-points) and 6.0 min (72 k-points, bands at 9 k-points) on 4 vCPUs (Intel Xeon).", "r²SCAN+SOC single point with band energies (32 atoms, 18 k-points, bands at 11 k-points): 20 min on 16 vCPUs (Intel Xeon).", "Together these used 15 vCPU-hours."]}}